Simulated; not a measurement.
{"formula": "BiIrS", "space_group": "P2_13", "property": "shifts of the vibrations at Γ with pressure", "method": {"name": "harmonic modes at Γ, from force constants by perturbation theory in r²SCAN, in cells with 2% less and more volume, with the shape and atoms relaxed", "program": "The DFT code, with our own scripts for the modes and their slopes", "known_error": "In our tests on 14 insulators without moments, half of 62 measured slopes, all under 10 cm⁻¹ per GPa, were met within 0.4, and nine in ten within 1.1."}, "notes": ["A Grüneisen parameter is −d ln ν/d ln V, and a slope is that times the frequency over the bulk modulus, both at zero pressure and 0 K.", "In our tests, two codes' Grüneisen parameters differed by up to 0.15 for lines above 170 cm⁻¹, and mostly by up to 0.4 for those from 90 to 150, and none under 90 was compared. For a line near 90 cm⁻¹ that pressure softens fast, they were −5.9 and −4.4.", "Polar modes are taken at their transverse frequencies.", "The vibrations are calculated without spin–orbit coupling, which can shift them with such heavy atoms.", "The remaining notes are on the crystal's structure and ground state.", "Without spin–orbit coupling, the gap in r²SCAN of a compound of Pb, Bi or Po can be far wider than the real one, as it is in PbTe and Bi₂Te₃.", "With spin–orbit coupling a gap in r²SCAN is usually too narrow, so it needn't be nearer the real one than the gap without."], "values": {"highest_mode_slope_cm-1_per_GPa": 3.1, "highest_mode_gruneisen_parameter": 1.31, "least_gruneisen_parameter_of_modes_from_50_cm-1": 0.8, "modes": [{"frequency_cm-1": 85, "symmetry": "A", "allowed_in": "Raman", "gruneisen_parameter": 0.9, "slope_cm-1_per_GPa": 0.6, "kinetic_energy_and_motion": "Bi 78%, Ir 19%"}, {"frequency_cm-1": 91, "symmetry": "T", "allowed_in": "Raman and infrared", "gruneisen_parameter": 0.8, "slope_cm-1_per_GPa": 0.6, "kinetic_energy_and_motion": "Bi 53%, Ir 43%"}, {"frequency_cm-1": 97, "symmetry": "E", "allowed_in": "Raman", "gruneisen_parameter": 1.3, "slope_cm-1_per_GPa": 0.9, "kinetic_energy_and_motion": "Bi 54%, Ir 45%"}, {"frequency_cm-1": 122, "symmetry": "T", "allowed_in": "Raman and infrared", "gruneisen_parameter": 1.1, "slope_cm-1_per_GPa": 1.0, "kinetic_energy_and_motion": "Bi 81%, Ir 19%"}, {"frequency_cm-1": 135, "symmetry": "A", "allowed_in": "Raman", "gruneisen_parameter": 1.5, "slope_cm-1_per_GPa": 1.5, "kinetic_energy_and_motion": "Ir 80%, Bi 20%"}, {"frequency_cm-1": 139, "symmetry": "T", "allowed_in": "Raman and infrared", "gruneisen_parameter": 2.0, "slope_cm-1_per_GPa": 2.0, "kinetic_energy_and_motion": "Ir 91%"}, {"frequency_cm-1": 164, "symmetry": "E", "allowed_in": "Raman", "gruneisen_parameter": 1.6, "slope_cm-1_per_GPa": 1.9, "kinetic_energy_and_motion": "Ir 52%, Bi 45%"}, {"frequency_cm-1": 167, "symmetry": "T", "allowed_in": "Raman and infrared", "gruneisen_parameter": 1.5, "slope_cm-1_per_GPa": 1.8, "kinetic_energy_and_motion": "Bi 51%, Ir 47%"}, {"frequency_cm-1": 176, "symmetry": "T", "allowed_in": "Raman and infrared", "gruneisen_parameter": 1.7, "slope_cm-1_per_GPa": 2.2, "kinetic_energy_and_motion": "Bi 55%, Ir 44%"}, {"frequency_cm-1": 284, "symmetry": "E", "allowed_in": "Raman", "gruneisen_parameter": 2.48, "slope_cm-1_per_GPa": 5.1, "kinetic_energy_and_motion": "S 96%; stretches Ir–S"}, {"frequency_cm-1": 291, "symmetry": "T", "allowed_in": "Raman and infrared", "gruneisen_parameter": 2.34, "slope_cm-1_per_GPa": 5.0, "kinetic_energy_and_motion": "S 91%; stretches Ir–S"}, {"frequency_cm-1": 307, "symmetry": "T", "allowed_in": "Raman and infrared", "gruneisen_parameter": 2.25, "slope_cm-1_per_GPa": 5.0, "kinetic_energy_and_motion": "S 98%; stretches Ir–S"}, {"frequency_cm-1": 311, "symmetry": "A", "allowed_in": "Raman", "gruneisen_parameter": 1.21, "slope_cm-1_per_GPa": 2.8, "kinetic_energy_and_motion": "S 97%"}, {"frequency_cm-1": 329, "symmetry": "T", "allowed_in": "Raman and infrared", "gruneisen_parameter": 1.31, "slope_cm-1_per_GPa": 3.1, "kinetic_energy_and_motion": "S 95%"}], "bulk_modulus_GPa": 137}, "structure": {"cell": {"a": 6.185}, "sites": [["Bi", "4a", 0.3711, 0.3711, 0.3711], ["Ir", "4a", 0.0217, 0.0217, 0.0217], ["S", "4a", 0.6175, 0.6175, 0.6175]], "relaxed_in": "r²SCAN", "starting_structure": "a calculated one from the Materials Project"}, "ground_state": {"method": "r²SCAN", "program": "dft", "energy_above_hull_meV_per_atom": 0, "magnetic_order": "none"}, "notes_on_the_results": {"notes": ["A separate calculation of its harmonic spectrum, by frozen waves, found no imaginary mode at its own wavevectors."]}, "run_times": {"this_property": ["r²SCAN relaxation in a fixed cell, 3 runs (12 atoms, 250 k-points): from 7 s (1 step) to 15 s (4 steps) on 16 vCPUs (AMD EPYC), summing to 36 s.", "r²SCAN DFPT Γ-point phonons with their ground state, 3 runs (12 atoms, 5×5×5 k-mesh): 32 to 38 s each on 16 vCPUs (AMD EPYC), summing to 1.7 min.", "Together these used 37 vCPU-minutes."]}}